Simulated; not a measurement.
{"formula": "Ti6FeRu", "space_group": "I4/mmm", "property": "altermagnetism and spin splitting", "method": {"name": "r²SCAN", "program": "dft", "known_error": "Its classing of a given order agreed with a second analysis for all 137 antiferromagnets in our tests, so it is as sure as the calculated order and structure."}, "notes": ["In the calculated order, spins are opposed in half of the Fe–Fe pairs at 4.28 Å and in all at 6.05 Å. The real crystal's pattern can be another.", "The remaining notes are on the crystal's structure and ground state.", "r²SCAN puts the magnetic metals Cr, Fe and Co too low in energy beside many of their compounds, so one that has been made can seem unstable, most of all where that element is among its competing phases.", "r²SCAN can give a metal moments that are too large, or that the real one lacks, and can choose the wrong order."], "structure": {"cell": {"a": 4.279, "c": 13.492}, "sites": [["Ti", "4e", 0, 0, 0.2482], ["Ti", "8g", 0, 0.5, 0.1106], ["Fe", "2a", 0, 0, 0], ["Ru", "2b", 0, 0, 0.5]], "relaxed_in": "r²SCAN", "starting_structure": "a calculated one from the Alexandria database"}, "values": {"is_altermagnet": false, "largest_spin_moment_within_a_sphere_μB": 1.08}, "ground_state": {"method": "r²SCAN", "program": "dft", "energy_above_hull_meV_per_atom": 63, "magnetic_order": "antiferromagnetic"}, "notes_on_the_results": {"notes": ["It isn't an altermagnet, since a translation takes one spin's atoms to the other's, which makes the two spins' bands the same at every k-point. None of the orders that were searched is one."]}}